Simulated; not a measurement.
{"formula": "Sm2O3", "space_group": "C2/m", "property": "relaxed structure and ground state", "method": {"name": "rVV10", "program": "VASP 6.6.1", "in_general": "The crystal is relaxed with density functional theory in VASP, a plane-wave PAW code, using rVV10, a nonlocal van der Waals functional, with spin. DFT starts from a learned potential's guess (PET-MAD or PET-OMat) where that lies near the starting structure, and from the starting structure too where the guess goes far. A few collinear magnetic orders are tried wherever a moment survives, and the relaxation keeps the starting symmetry unless such an order lowers it. All this is at 0 K, for perfectly ordered crystals, without zero-point energy, spin–orbit coupling or a Hubbard U. VASP gives the energies, forces and stresses, and our own optimiser moves the atoms and the cell, with the stress corrected for the finite cutoff.", "caveats": ["Holding 4f in the core can leave false steps in formation energy against La and Lu, which keep it in the valence. We haven't measured them in rVV10. A frozen 4f shell overstates the lanthanides' contraction. In our r²SCAN tests against measured cells, insulators' volumes were typically 2% too large with Pr or Nd and 1 to 2% too small with Dy to Tm, against 0.5% too large with Y, La or Lu.", "Our PAW files hold the 4f electrons of Sm in the core, as those of a trivalent ion, so its 4f moments and levels are left out unless a method treats that shell by name."]}, "notes": ["Sm is calculated as trivalent, with its 4f electrons held in the core, so their moment and levels are left out.", "Holding 4f in the core can leave false steps in formation energy against La and Lu, which keep it in the valence. We haven't measured them in rVV10. A frozen 4f shell overstates the lanthanides' contraction. In our r²SCAN tests against measured cells, insulators' volumes were typically 2% too large with Pr or Nd and 1 to 2% too small with Dy to Tm, against 0.5% too large with Y, La or Lu."], "structure": {"cell": {"a": 14.417, "b": 3.648, "c": 8.954, "beta": 100.07}, "sites": [["Sm", "4i", 0.1349, 0, 0.4885], ["Sm", "4i", 0.1904, 0, 0.1376], ["Sm", "4i", 0.4665, 0, 0.1877], ["O", "2a", 0, 0, 0], ["O", "4i", 0.0276, 0, 0.6559], ["O", "4i", 0.2956, 0, 0.3745], ["O", "4i", 0.3249, 0, 0.0285], ["O", "4i", 0.3714, 0, 0.7156]], "relaxed_in": "rVV10", "starting_structure": "a measured one from the Crystallography Open Database", "before_relaxation": {"space_group": "C2/m", "cell": {"a": 14.197, "b": 3.627, "c": 8.856, "beta": 99.99}, "sites": [["Sm", "4i", 0.1346, 0, 0.49], ["Sm", "4i", 0.19, 0, 0.1378], ["Sm", "4i", 0.4663, 0, 0.1879], ["O", "2a", 0, 0, 0], ["O", "4i", 0.0259, 0, 0.6562], ["O", "4i", 0.2984, 0, 0.3738], ["O", "4i", 0.325, 0, 0.0265], ["O", "4i", 0.3711, 0, 0.7136]]}}, "values": {"volume_Å3_per_atom": 15.45, "density_g_per_cm3": 7.49, "formation_energy_eV_per_atom": -3.607, "band_gap_eV": 3.68, "least_direct_gap_eV": 3.8, "magnetic_order_without_4f_moments": "none"}, "measured": ["Measured at an unlisted temperature: a = 14.197 Å, b = 3.627 Å, c = 8.856 Å and β = 99.99° (Schleid and Meyer, Journal of the Less-Common Metals 149, 73, 1989; COD 1530724). The relaxed volume is 3.2% larger. In the measured cell, the relaxed fractional coordinates put every atom within 0.05 Å of its measured place."], "notes_on_the_results": {"notes": ["Relaxed Sm₂O₃: space group C2/m, 15 atoms in the primitive cell, 15.45 Å³ per atom, 7.49 g/cm³", "Neighbours: Sm1 has 7 O at 2.32 to 2.69 Å. Sm2 has 7 O (6 at 2.32 to 2.50 and 1 at 2.81 Å). Sm3 has 6 O at 2.28 to 2.58 Å [SmO₆ octahedron, uneven bonds, angles 81 to 108°; 1 more O at 3.21 Å]. O1 has 6 Sm (4 at 2.58 and 2 at 2.81 Å). O2 has 4 Sm (2 at 2.29, 1 at 2.33 and 1 at 2.47 Å). O3 has 4 Sm (2 at 2.32, 1 at 2.38 and 1 at 2.69 Å). O4 has 4 Sm (1 at 2.28, 1 at 2.32 and 2 at 2.34 Å). O5 has 5 Sm (1 at 2.35, 2 at 2.50 and 2 at 2.57 Å). The shortest Sm–Sm distance is 3.38 Å.", "Formation energy: −3.607 eV per atom, from rhombohedral Sm (space group R-3m) and O₂ molecules.", "Magnetism: no moments survive from a start with parallel spins. Sm's 4f moment is left out, since its 4f electrons are held in the core.", "Band gap (rVV10): 3.68 eV, indirect, from Γ to the zone-boundary point k = (1, 0, 0). The least direct gap is 3.80 eV, at a point near k = (0.88, 0, −0.06). Here k is in the reciprocal axes of the conventional cell."]}, "run_times": {"this_calculation": ["VASP, rVV10 single point, 2 runs (15 atoms): 36 s (25 k-points, spin-polarised, light settings) and 1.8 min (108 k-points) on 32 vCPUs.", "The learned potential PET-OMat, finite-difference Hessian to precondition DFT's relaxation (15 atoms): 10 s on 4 vCPUs (Intel Xeon).", "VASP, rVV10 relaxation (15 atoms, 25 k-points, 3 steps): 64 s on 32 vCPUs (AMD EPYC).", "VASP, rVV10 single point with band energies (15 atoms, 60 k-points, bands at 118 k-points): 2.1 min on 32 vCPUs (AMD EPYC).", "Together these used 3.0 vCPU-hours."]}}